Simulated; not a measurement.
{"formula": "Cu3PS4", "space_group": "Pmn2_1", "property": "relaxed structure and ground state", "method": {"name": "BLYP", "program": "dft", "in_general": "The crystal is relaxed with density functional theory in a plane-wave PAW code, using BLYP, a GGA functional, with spin. DFT starts from a learned potential's guess (PET-MAD or PET-OMat) where that lies near the starting structure, and from the starting structure too where the guess goes far. A few collinear magnetic orders are tried wherever a moment survives, and the relaxation keeps the starting symmetry unless such an order lowers it. All this is at 0 K, for perfectly ordered crystals, without zero-point energy, spin–orbit coupling, a Hubbard U or long-range dispersion forces."}, "structure": {"cell": {"a": 7.477, "b": 6.499, "c": 6.213}, "sites": [["Cu", "2a", 0, 0.1507, 0], ["Cu", "4b", 0.248, 0.3262, 0.4952], ["P", "2a", 0, 0.8261, 0.5033], ["S", "2a", 0, 0.135, 0.6215], ["S", "2a", 0, 0.8214, 0.1587], ["S", "4b", 0.2356, 0.6696, 0.6188]], "relaxed_in": "BLYP", "starting_structure": "a measured one from the Crystallography Open Database", "before_relaxation": {"space_group": "Pmn2_1", "cell": {"a": 7.282, "b": 6.339, "c": 6.075}, "sites": [["Cu", "2a", 0, 0.1475, 0], ["Cu", "4b", 0.2456, 0.3216, 0.489], ["P", "2a", 0, 0.8234, 0.5016], ["S", "2a", 0, 0.1281, 0.6193], ["S", "2a", 0, 0.8175, 0.1601], ["S", "4b", 0.233, 0.668, 0.6119]]}}, "values": {"volume_Å3_per_atom": 18.87, "density_g_per_cm3": 3.85, "formation_energy_eV_per_atom": -0.275, "band_gap_eV": 0.62, "least_direct_gap_eV": 0.64, "magnetic_order": "none"}, "measured": ["Measured at an unlisted temperature: a = 7.282 Å, b = 6.339 Å and c = 6.075 Å (Zeitschrift für Kristallographie 217, 51, 2002; COD 8104123). The relaxed volume is 7.7% larger. In the measured cell, the relaxed fractional coordinates put every atom within 0.05 Å of its measured place."], "notes_on_the_results": {"notes": ["Relaxed Cu₃PS₄: space group Pmn2_1, 16 atoms in the primitive cell, 18.87 Å³ per atom, 3.85 g/cm³", "Neighbours: Cu1 has 4 S (1 at 2.35, 1 at 2.36 and 2 at 2.41 Å) [CuS₄ tetrahedron]. Cu2 has 4 S at 2.34 to 2.37 Å [CuS₄ tetrahedron, angles 106 to 113°]. P has 4 S (2 at 2.14 and 2 at 2.16 Å). S1 has 1 P at 2.14 Å and 3 Cu (1 at 2.35 and 2 at 2.37 Å). S2 has 1 P at 2.14 Å and 3 Cu (2 at 2.35 and 1 at 2.36 Å). S3 has 1 P at 2.16 Å and 3 Cu (1 at 2.34, 1 at 2.36 and 1 at 2.41 Å). The shortest Cu–Cu distance is 3.63 Å.", "Formation energy: −0.275 eV per atom, from fcc Cu (space group Fm-3m), black P (space group Cmce; measured enthalpies usually start from red P or else from white P, which lies higher) and orthorhombic S₈ (space group Fddd).", "Magnetism: no moments survive from a start with parallel spins.", "Band gap (BLYP): 0.62 eV, indirect, from the zone-boundary point k = (0, 0.5, 0) to Γ. The least direct gap is 0.64 eV, at Γ. Here k is in the reciprocal axes of the conventional cell."]}, "run_times": {"this_calculation": ["BLYP single point, 3 runs (16 atoms): from 37 s (36 k-points, spin-polarised) to 43 s (150 k-points) on 4 vCPUs (Intel Xeon), summing to 2.0 min.", "BLYP relaxation, 2 runs (16 atoms): 21 s (72 k-points, 2 steps) and 33 s (36 k-points, 7 steps) on 4 vCPUs.", "BLYP single point with band energies (16 atoms, 96 k-points, bands at 95 k-points): 27 s on 16 vCPUs (AMD EPYC).", "BLYP single point with band energies (16 atoms, 96 k-points, bands at 8 k-points): 28 s on 4 vCPUs (Intel Xeon).", "Together these used 21 vCPU-minutes."]}}